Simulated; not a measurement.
{"formula": "MgAg2Zn10", "space_group": "Fmmm", "property": "electric field gradients and quadrupole couplings", "method": {"name": "r²SCAN", "program": "dft", "known_error": "In our tests on 74 crystals, 83 quadrupole couplings of various elements lay typically 10% from the measured ones, and within 25% four times in five, though small ones can be far off."}, "notes": ["The gradients are for atoms at rest. Vzz is the tensor's principal value of largest size. A coupling is the size of eQVzz/h, for the isotope's tabulated quadrupole moment Q (Stone, IAEA, INDC(NDS)-0833, 2021). A site's number counts its element's sites in the structure's order."], "caution": "Some of these results are doubtful; see the notes after them.", "structure": {"cell": {"a": 5.38, "b": 12.212, "c": 12.49}, "sites": [["Mg", "4a", 0, 0, 0], ["Ag", "8e", 0.25, 0.25, 0], ["Zn", "8d", 0.25, 0, 0.25], ["Zn", "16m", 0, 0.1072, 0.3864], ["Zn", "16m", 0, 0.1749, 0.1779]], "relaxed_in": "r²SCAN", "starting_structure": "a calculated one from the Alexandria database"}, "values": {"sites": {"Mg": {"Vzz_1e21_V_per_m2": -0.45, "asymmetry": 0.71, "isotope": "25Mg", "quadrupole_coupling_size_MHz": 2.18, "highest_NQR_line_MHz": 0.605}, "Ag": {"Vzz_1e21_V_per_m2": -6.11, "asymmetry": 0.56}, "Zn1": {"Vzz_1e21_V_per_m2": 2.59, "asymmetry": 0.06, "Vzz_axis": "at 88° to its shortest bond (to Zn)", "isotope": "67Zn", "quadrupole_coupling_size_MHz": 7.63, "highest_NQR_line_MHz": 2.29}, "Zn2": {"Vzz_1e21_V_per_m2": -3.74, "asymmetry": 0.18, "Vzz_axis": "at 35° to its shortest bond (to Zn)", "isotope": "67Zn", "quadrupole_coupling_size_MHz": 11.0, "highest_NQR_line_MHz": 3.29}, "Zn3": {"Vzz_1e21_V_per_m2": 2.86, "asymmetry": 0.55, "Vzz_axis": "along a", "isotope": "67Zn", "quadrupole_coupling_size_MHz": 8.43, "highest_NQR_line_MHz": 2.4}}}, "ground_state": {"method": "r²SCAN", "program": "dft", "energy_above_hull_meV_per_atom": 71, "magnetic_order": "none"}, "notes_on_the_results": {"notes": ["At Zn1, a coarser mesh of k-points changes the gradient by 6%.", "At Mg and Ag, a coarser mesh of k-points may change the gradient by up to a quarter, or by 0.04 × 10²¹ V/m² where it is small."]}, "run_times": {"this_property": ["r²SCAN single point with electric field gradients, 2 runs (13 atoms): 10 s (500 k-points) and 28 s (900 k-points) on 16 vCPUs."]}}